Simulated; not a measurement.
{"formula": "Tl3CaMn2Cl9", "space_group": "P-3m1", "property": "magnetic ground state among collinear orders", "method": {"name": "r²SCAN+U+rVV10 (U = 1.7 eV on Mn)", "program": "dft", "known_error": "On oxides and halides with a U in our tests, it told rightly whether a magnet has a net moment or is an antiferromagnet in 158 of 184, missed measured ordered moments by 0.3 μB on average, and gave an order to 10 of 11 that really have none. Its competing phases and elements may have used any of our builds. Put on one zero, their energies agreed within 0.13 meV per atom in nine of ten, but about one magnetic run in fifty ended in another state."}, "notes": ["The moments are spins alone, and a site's is that within a sphere whose radius is about 0.4 of its atom's shortest bond.", "The values with spin–orbit coupling rest on a further run, with no atom moved and the spins started along c. All the others leave it out.", "In our tests on five chlorides and bromides, the gap in r²SCAN with a U was up to 1.5 eV too narrow.", "With spin–orbit coupling a gap in r²SCAN+U+rVV10 is usually too narrow, so it needn't be nearer the real one than the gap without."], "caution": "Some of these results are doubtful; see the notes after them.", "structure": {"cell": {"a": 7.179, "c": 8.884}, "sites": [["Tl", "1a", 0, 0, 0], ["Tl", "2d", "1/3", "2/3", 0.3125], ["Ca", "1b", 0, 0, 0.5], ["Mn", "2d", "1/3", "2/3", 0.8383], ["Cl", "3e", 0.5, 0, 0], ["Cl", "6i", 0.1705, 0.8295, 0.6781]], "relaxed_in": "r²SCAN+U+rVV10 (U = 1.7 eV on Mn)", "starting_structure": "a calculated one from the Alexandria database"}, "values": {"magnetic_order": "antiferromagnetic", "kind_of_order_is_decided_in_this_method": true, "net_moment_μB_per_formula_unit": 0.0, "site_moments_μB": {"Mn": [4.43, -4.43]}, "with_spin_orbit": {"sizes_of_spin_moments_μB": {"Mn": 4.43}}, "without_it_on_the_same_k_points": {"sizes_of_spin_moments_μB": {"Mn": 4.43}}, "list_of_orders": [{"order": "the ground state's order (spins opposed in all of the Mn–Mn pairs at 5.06 Å and all at 7.29 Å)", "energy_meV_per_magnetic_atom": -21}, {"order": "spins opposed in all of the Mn–Mn pairs at 5.06 Å and none at 7.29 Å", "energy_meV_per_magnetic_atom": -20}, {"order": "spins opposed in 2/3 of the Mn–Mn pairs at 5.06 Å and 1/3 at 7.29 Å", "energy_meV_per_magnetic_atom": -14.6}, {"order": "spins opposed in 2/3 of the Mn–Mn pairs at 5.06 Å and 2/3 at 7.29 Å", "energy_meV_per_magnetic_atom": -14.4}, {"order": "parallel spins", "energy_meV_per_magnetic_atom": 0}]}, "ground_state": {"method": "r²SCAN+U+rVV10", "program": "dft", "energy_above_hull_meV_per_atom": 31}, "notes_on_the_results": {"notes": ["By their coarse meshes of k-points, the list's energies can be several meV off.", "Spins are opposed in all of the Mn–Mn pairs at 5.04 Å and in none at 7.18 Å. The spins form alternating (001) layers, 2.9 to 6.0 Å apart. The pairs that Cl bridges at over 140° are Mn–Cl–Mn at 5.04 Å (180°), all opposed.", "This is the lowest state found from eight collinear starts. The list's distances and energies, per Mn, are from rougher runs with fewer k-points, on the structure relaxed from parallel spins. With the two compared states relaxed and with the full k-points, this state lies 21 meV per Mn below parallel spins. In rougher runs, whose k-points may differ, another magnetic order lies only 0.3 meV per Mn above the one that is given, and has a gap in r²SCAN+U+rVV10 that is about 0.3 eV narrower. The list leaves out further states, from −7.8 up."]}}